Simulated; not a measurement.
{"formula": "GaPSe4", "space_group": "C222_1", "property": "Bader charges", "method": {"name": "r²SCAN+rVV10, with Bader's analysis of the density", "program": "our DFT code", "known_error": "In our tests on over 100 crystals, our DFT code's and VASP's mean charges of an element differed by 0.01 e in the median, and by about 0.3 e at most, in perchlorates, where our DFT code's match a calculation with all the electrons."}, "notes": ["A Bader charge is not an oxidation state: in a salt it's usually smaller, and in an alloy it also counts how the atoms share the space.", "Our own script averages the atoms' charges, and gives any maximum of the density on a bond between two like atoms of a non-metal or metalloid to those atoms.", "The remaining notes are on the crystal's structure and ground state.", "The gap in r²SCAN+rVV10 is typically 20 to 30% too narrow, by our tests."], "structure": {"cell": {"a": 8.582, "b": 8.663, "c": 8.247}, "sites": [["Ga", "4a", 0.1717, 0, 0], ["P", "4b", 0, 0.3379, 0.25], ["Se", "8c", 0.0226, 0.2102, 0.4797], ["Se", "8c", 0.2119, 0.4882, 0.2358]], "relaxed_in": "r²SCAN+rVV10", "starting_structure": "a calculated one from the Alexandria database"}, "values": {"mean_charges_e": {"Ga": 1.05, "P": 0.52, "Se": -0.39}, "mean_basin_volumes_Å3": {"Ga": 14.7, "P": 15.2, "Se": 30.9}}, "ground_state": {"method": "r²SCAN+rVV10", "program": "our DFT code", "energy_above_hull_meV_per_atom": 51, "magnetic_order": "none"}, "notes_on_the_results": {"notes": ["The remaining notes are on the crystal's structure and ground state.", "The crystal lies 51 meV per atom above another structure of this formula, one built by analogy with a form of GaPS₄, in space group P2_1/c."]}, "run_times": {"this_property": ["Our DFT code, r²SCAN+rVV10 single point with Bader charges (12 atoms, 144 k-points): 68 s on 4 vCPUs (Intel Xeon)."]}}